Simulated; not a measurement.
{"formula": "ZrFe2", "space_group": "Fd-3m", "property": "surface energy and work function", "of": {"face": "(1 0 0)", "termination": "half a plane of Zr, with 2 Fe at 0.89 Å beneath it as cut"}, "method": {"name": "r²SCAN on a slab", "program": "dft", "known_error": "In our r²SCAN tests on four faces of Fe and Ni, work functions were 0.25 to 1.0 eV too low, and Fe's mean surface energy matched measurement; other magnets' are untested."}, "notes": ["The slab was started in the crystal's magnetic order, and no other was tried at the face.", "The surface stress is rough: in our test on one face of a metal, it went from 0.8 to 1.9 N/m with the mesh and the thickness.", "The moments are sizes, for each element's outermost atoms, however deep those lie. Each is within a sphere whose radius is about 0.4 of its atom's shortest bond, so a change in that bond at the face changes the value by that alone.", "The cut leaves half of one plane on each side, and a face that ends in a whole plane can have very different values.", "The cut breaks 39.7 Zr–Fe (2.94 Å), 15.9 Fe–Fe (2.51 Å) and 7.9 Zr–Zr (3.07 Å) bonds per nm², for the two new faces together.", "The slab is bare and stoichiometric. A learned potential (PET-OMat) chose its cut and starting positions, from which r²SCAN relaxed it. A reconstruction may have been missed, and no other thickness was tried.", "The remaining notes are on the crystal's structure and ground state.", "r²SCAN can give a metal moments that are too large, or that the real one lacks, and can choose the wrong order."], "values": {"surface_energy_J_per_m2": 2.5, "work_function_eV": 3.69, "tensile_surface_stress_averaged_over_directions_N_per_m": 1.6, "outer_atoms_move_out_from_slab_middle_A": {"Zr": -0.2}, "moment_within_spheres_of_topmost_atoms_μB": {"Zr": 0.8, "Fe": 2.81}, "their_moment_within_spheres_in_the_crystal_μB": {"Zr": 0.72, "Fe": 2.51}}, "structure": {"origin_choice": 2, "cell": {"a": 7.101}, "sites": [["Zr", "8a", 0.125, 0.125, 0.125], ["Fe", "16d", 0.5, 0.5, 0.5]], "relaxed_in": "r²SCAN", "starting_structure": "a measured one from the Crystallography Open Database", "slab": {"atoms": 36, "thickness_A": 10.7, "surface_cell": {"a": 7.1, "b": 7.1, "gamma": 90.0}}}, "ground_state": {"method": "r²SCAN", "program": "dft", "energy_above_hull_meV_per_atom": 0, "magnetic_order": "ferrimagnetic"}, "notes_on_the_results": {"notes": ["Another cut of this face gives 2.5 J/m², as the mean of its two sides."]}, "run_times": {"this_property": ["The learned potential PET-OMat, first guess at the structure, which DFT may not use (6 atoms): 13 s on 4 vCPUs (AMD EPYC).", "The learned potential PET-OMat, screening and relaxations of candidate slabs, 4 runs (at most 96 atoms): from 27 s (1 face) to 89 s (7 faces) on 16 vCPUs, summing to 3.1 min.", "r²SCAN relaxation in a fixed cell, 7 runs (spin-polarised, cell with vacuum): from 29 s (18 atoms, 64 k-points, 4 steps) to 7.2 min (60 atoms, 24 k-points, 5 steps) on 16 vCPUs (AMD EPYC), summing to 19 min.", "r²SCAN single point, 7 runs (spin-polarised): from 42 s (18 atoms, 121 k-points, cell with vacuum) to 6.4 min (60 atoms, 44 k-points, cell with vacuum) on 16 vCPUs, summing to 20 min.", "r²SCAN single point, 5 runs (spin-polarised): from 63 s (6 atoms, 1,936 k-points) to 4.3 min (12 atoms, 1,216 k-points) on 4 vCPUs, summing to 13 min.", "r²SCAN single point (36 atoms, 64 k-points, spin-polarised, cell with vacuum): 8 s on one H100 GPU.", "Together these used 12 vCPU-hours and 8 s of an H100.", "These runs were for 7 cuts of its faces together."]}}